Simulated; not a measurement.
{"formula": "LuFe2O4", "space_group": "Pm", "property": "spontaneous polarisation and its reversal", "method": {"name": "r²SCAN+U (U = 2.5 eV on Fe), with a search for a non-polar structure from which the Berry phase could be followed, at 0 K", "program": "The DFT code, with our own scripts for that search", "known_error": "The error of these figures isn't known, since our tests against measurement counted no such run."}, "notes": ["References were sought only in the cell of the crystal's magnetic order. An antipolar order that needs a larger cell wasn't tried, and could lie far lower, even below the crystal.", "The remaining notes are on the crystal's structure and ground state.", "In our tests on oxides, the gap in r²SCAN with a U missed measured ones by 0.5 eV on average, and was about as often too wide as too narrow.", "r²SCAN+U can choose the wrong magnetic order, or give one to a crystal that really has none."], "caution": "Some of these results are doubtful; see the notes after them.", "structure": {"cell": {"a": 5.82, "b": 3.249, "c": 8.389, "beta": 100.3}, "sites": [["Lu", "1a", 0, 0, 0], ["Lu", "1b", 0.4623, 0.5, 0.8685], ["Fe", "1a", 0.123, 0, 0.5658], ["Fe", "1a", 0.6607, 0, 0.5723], ["Fe", "1b", 0.3322, 0.5, 0.3062], ["Fe", "1b", 0.7997, 0.5, 0.293], ["O", "1a", 0.0861, 0, 0.313], ["O", "1a", 0.2049, 0, 0.8014], ["O", "1a", 0.5611, 0, 0.3299], ["O", "1a", 0.6895, 0, 0.7999], ["O", "1b", 0.2609, 0.5, 0.0732], ["O", "1b", 0.3939, 0.5, 0.5581], ["O", "1b", 0.7742, 0.5, 0.0631], ["O", "1b", 0.8711, 0.5, 0.539]], "relaxed_in": "r²SCAN+U (U = 2.5 eV on Fe)", "starting_structure": "a calculated one from the Open Quantum Materials Database"}, "values": {"spontaneous_polarisation_μC_per_cm2": null, "switching_barrier_upper_bound_meV_per_atom": null, "polar_well_depth_upper_bound_meV_per_atom": null, "ideal_switching_field_upper_bound_MV_per_cm": null}, "ground_state": {"method": "r²SCAN+U", "program": "dft", "energy_above_hull_meV_per_atom": 27, "magnetic_order": "antiferromagnetic"}, "notes_on_the_results": {"notes": ["Those differ slightly, which adds to the error of any difference between the runs, and can by itself fail a check.", "No polarisation or barrier is given. The reference is a non-polar structure halfway to the reversed crystal, but the electrons' state and its Berry phase couldn't be followed smoothly to it. Each atom is taken straight to a nearby place of its kind in the reversed copy, so routes on which a group turns far, and most on which layers slide, aren't tried.", "Relaxed with its symmetry held, the reference has space group P-1, and came out 68.1 meV per atom above the crystal.", "With its own axes and origin, it has a = 3.224 Å, b = 6.276 Å, c = 8.449 Å, alpha = 93.79°, beta = 97.74° and gamma = 93.08°, with Lu at 1a (0, 0, 0), Lu at 1e (0.5, 0.5, 0), Fe at 2i (0.0473, 0.3605, 0.3548), Fe at 2i (0.3594, 0.1368, 0.6329), O at 2i (0.0286, 0.339, 0.1216), O at 2i (0.1333, 0.6651, 0.4098), O at 2i (0.2048, 0.0685, 0.3818) and O at 2i (0.4536, 0.1624, 0.87).", "This reference did relax, but we give no depth for the polar well where a calculation on its route failed or is in doubt.", "With a U this crystal's electrons have several states, which weren't searched again in the reference. That could therefore lie lower, so its energy, the well's depth and the field aren't given as values. Where a reference slides back into the crystal, it is relaxed again from a symmetric filling of the orbitals, which can leave it tens of meV per atom too high.", "The remaining notes are on the crystal's structure and ground state.", "Another structure of this formula, one from the Materials Project in space group P-1, lies 7 meV per atom below the crystal.", "The lowest calculated mixture of competing phases rests on the fitted energy of Fe, with which that metal's compounds are usually off by 0.1 eV for each of its atoms, and seldom by over 0.3. Alloys and other metal-rich compounds of Fe are left out in r²SCAN+U, and one of them might lower the mixture.", "In its magnetic order, a distortion shifts atoms by up to 0.02 Å, which is averaged out in the structure that is given."]}, "run_times": {"this_property": ["r²SCAN+U relaxation, 2 runs (28 atoms, 32 k-points, spin-polarised): 28 s (2 steps) and 1.8 min (15 steps) on 16 vCPUs (AMD EPYC).", "r²SCAN+U single point (28 atoms, 120 k-points, spin-polarised): 67 s on 16 vCPUs (AMD EPYC).", "r²SCAN+U single point with band energies, 3 runs (28 atoms, 120 k-points, spin-polarised): from 97 s (bands at 15 k-points) to 2.2 min (bands at 132 k-points) on 16 vCPUs (AMD EPYC), summing to 5.4 min.", "r²SCAN+U single point with Berry-phase polarisation, 11 runs (28 atoms, 60 k-points, spin-polarised): 33 to 51 s each on 16 vCPUs (AMD EPYC), summing to 7.7 min.", "r²SCAN+U single point with Berry-phase polarisation (28 atoms, 60 k-points, spin-polarised): 4.9 min on 16 vCPUs (AMD EPYC).", "Together these used 5.7 vCPU-hours."]}}